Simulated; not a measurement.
{"formula": "V6CrRh", "space_group": "Cmmm", "property": "magnetic ground state among collinear orders", "method": {"name": "r²SCAN", "program": "dft", "known_error": "On metals of V to Ni other than oxides and halides in our tests, it told rightly whether a magnet has a net moment or is an antiferromagnet in 82 of 96, made strong magnets' net moments 14% too large on average, and gave moments to 13 of 22 that have no magnetic order. Its competing phases and elements may have used any of our builds. Put on one zero, their energies agreed within 0.13 meV per atom in nine of ten, but about one magnetic run in fifty ended in another state."}, "notes": ["The moments are spins alone, and a site's is that within a sphere whose radius is about 0.4 of its atom's shortest bond.", "A label such as V1 counts that element's sites, in the structure's order.", "r²SCAN puts the magnetic metals Cr, Fe and Co too low in energy beside many of their compounds, so one that has been made can seem unstable, most of all where that element is among its competing phases.", "Plain r²SCAN's moments in the antiferromagnetic metals that we tested were about right where the measured ones are large, but 1 to 2 μB too high where those are about 2 μB or less. Plain r²SCAN also gives moments, small or large, to many metals that have no magnetic order."], "caution": "Some of these results are doubtful; see the notes after them.", "values": {"magnetic_order": "antiferromagnetic", "kind_of_order_is_decided_in_this_method": false, "net_moment_μB_per_formula_unit": 0.0, "site_moments_μB": {"V1": [0.49, -0.49, 0.0], "V2": [0.3, -0.3], "V3": [0.34, -0.34], "Cr": [0.57, -0.57]}}, "structure": {"cell": {"a": 5.921, "b": 8.476, "c": 4.133}, "sites": [["V", "4e", 0.25, 0.25, 0], ["V", "4h", 0.2381, 0, 0.5], ["V", "4j", 0, 0.2487, 0.5], ["Cr", "2a", 0, 0, 0], ["Rh", "2b", 0.5, 0, 0]], "relaxed_in": "r²SCAN", "starting_structure": "a calculated one from the Alexandria database"}, "ground_state": {"method": "r²SCAN", "program": "dft", "energy_above_hull_meV_per_atom": 23}, "notes_on_the_results": {"notes": ["The magnetic order is undecided, since the lowest states are too close to rank with confidence. The values are for one of them. Spins are opposed in all of the Cr–V2 pairs at 2.50 Å and in all of the V2–V3 pairs at 2.54 Å. Only some starts reach its moments, and DFT often gives such a metal moments that the real one lacks, so this one's may not be real.", "This is the lowest state found from 20 collinear starts. With the two compared states relaxed and with the full k-points, this state lies 0.4 meV per magnetic atom below the state without moments. The atoms that count as magnetic here are 5/6 of the V and all of the Cr.", "In its magnetic order, a distortion strains the crystal by up to 0.6%, which is averaged out in the structure that is given."]}}